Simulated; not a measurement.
{"formula": "Lu2Hf2O7", "space_group": "C2/m", "property": "relaxed structure and formation energy", "method": {"name": "r²SCAN", "program": "dft", "known_error": "On oxides and halides in our tests, it missed measured formation enthalpies by 0.07 eV per atom and volumes by 1% on average. Its competing phases and elements may have used any of our builds. Put on one zero, their energies agreed within 0.13 meV per atom in nine of ten, but about one magnetic run in fifty ended in another state."}, "notes": ["A learned potential took the relaxation's first steps, and DFT finished it. No distortion of lower symmetry was looked for, except any that an order of spins or orbitals brings, so the crystal may be unstable against one.", "The values with spin–orbit coupling rest on a further run, with no atom moved. All the others leave it out.", "The hull is built from a list of measured and predicted phases of these elements, in the same method. Most of those were relaxed by a learned potential and then loosely by DFT, which in a few left the potential's cell as it was.", "In our tests the cohesive energies of 22 transition metals missed by 0.4 eV per atom on average, and a compound carries its elements' errors in proportion.", "A label such as O1 counts that element's sites, in the structure's order.", "The formation energy is relative to hcp Lu (ferromagnetic in r²SCAN, unlike the real metal; the moments lower that metal by about 25 meV per Lu atom), hcp Hf and O₂ molecules.", "The gap in r²SCAN is typically 20 to 30% too narrow, by our tests.", "With spin–orbit coupling a gap in r²SCAN is usually too narrow, so it needn't be nearer the real one than the gap without."], "structure": {"cell": {"a": 6.805, "b": 9.298, "c": 5.509, "beta": 100.06}, "sites": [["Lu", "4g", 0, 0.31, 0], ["Hf", "4i", 0.2572, 0, 0.3985], ["O", "2c", 0, 0, 0.5], ["O", "4i", 0.4415, 0, 0.733], ["O", "8j", 0.2315, 0.1759, 0.1989]], "relaxed_in": "r²SCAN", "before_relaxation": {"source": "a calculated one from the Alexandria database", "space_group": "C2/m", "cell": {"a": 6.797, "b": 9.369, "c": 5.536, "beta": 100.19}, "sites": [["Lu", "4g", 0, 0.3108, 0], ["Hf", "4i", 0.2573, 0, 0.3956], ["O", "2c", 0, 0, 0.5], ["O", "4i", 0.4411, 0, 0.7329], ["O", "8j", 0.2298, 0.1752, 0.1956]]}}, "values": {"formation_energy_eV_per_atom": -3.718, "energy_above_hull_meV_per_atom": 129, "cohesive_energy_eV_per_atom": 7.47, "band_gap_eV": 4.6, "gap_is_direct": false, "least_direct_gap_eV": 4.86, "density_g_per_cm3": 7.92, "volume_Å3_per_atom": 15.6, "magnetic_order": "none", "formation_energy_with_spin_orbit_eV_per_atom": -3.714, "band_gap_with_spin_orbit_eV": 4.49, "least_direct_gap_with_spin_orbit_eV": 4.72, "dimensions_of_bonding": 3, "is_polar": false, "nearest_neighbours_Å": {"Hf–O": 1.93, "Lu–O": 2.15}, "neighbours": {"Lu": "6 O (2 at 2.15 and 4 at 2.29 Å)", "Hf": "5 O (4 at 1.93 to 2.04 and 1 at 2.29 Å) [HfO₅ trigonal bipyramid]", "O1": "2 Hf at 1.93 Å (180° apart)", "O2": "2 Hf at 2.04 and 2.29 Å and 2 Lu at 2.29 Å", "O3": "1 Hf at 1.96 Å and 2 Lu at 2.15 and 2.29 Å"}, "shortest_distances_of_other_pairs_Å": {"Hf–Hf": 3.3, "Lu–Hf": 3.45, "Lu–Lu": 3.53}, "lowest_mixture_of_other_formulas": [{"formula": "Lu4Hf3O12", "space_group": "P-1", "share_of_atoms": 0.864, "formation_energy_eV_per_atom": -3.854, "structure_is_by_analogy": true}, {"formula": "HfO2", "space_group": "P2_1/c", "share_of_atoms": 0.136, "formation_energy_eV_per_atom": -3.802, "structure_is_from": "the Materials Project"}], "energy_above_that_mixture_meV_per_atom": 129}, "measured": ["Measured on Lu2Hf2O7 (defect-fluorite, Fm-3m): density 9.95 g/cm³.", "Measured on Lu2Hf2O7 (disordered fluorite, Fm-3m): density 9.4 g/cm³ (approximate value)."], "notes_on_the_results": {"notes": ["Through its 6 O, Lu shares edges with 3 Lu and 2 Hf, and corners with 4 Hf. Through its 5 O, Hf shares edges with 2 Lu and 1 Hf, and corners with 4 Lu and 1 Hf (Hf–O–Hf 180°).", "Another structure of this formula, one built by analogy in space group Fd-3m, lies 42 meV per atom below the crystal. That structure has a formation energy of −3.760 eV per atom and 12.6 Å³ per atom, and is listed with 22 atoms in its primitive cell. On its own mesh of k-points, that structure's gap is 3.2 eV in r²SCAN.", "No moments survive from a start with parallel spins.", "The band gap is indirect, from the zone-boundary point k = (0, 1, 0.5) to Γ. The least direct gap lies at Γ. Here k is in the reciprocal axes of the conventional cell."]}, "run_times": {"relaxation_and_ground_state": ["The learned potential PET-MAD, first guess at the structure, which DFT may not use (11 atoms): 18 s on 4 vCPUs (Intel Xeon).", "r²SCAN single point, 3 runs (11 atoms): from 8 s (36 k-points) to 14 s (240 k-points) on 4 vCPUs, summing to 33 s.", "r²SCAN relaxation (11 atoms, 60 k-points, 6 steps): 9 s on 4 vCPUs (AMD EPYC 9R45).", "r²SCAN single point with band energies (11 atoms, 60 k-points, bands at 127 k-points): 6 s on 16 vCPUs (AMD EPYC).", "r²SCAN single point with band energies (11 atoms, 60 k-points, bands at 20 k-points): 10 s on 4 vCPUs (Intel Xeon 6975P-C).", "r²SCAN+SOC single point with band energies (11 atoms, 36 k-points, bands at 11 k-points): 22 s on 4 vCPUs (Intel Xeon 6975P-C).", "r²SCAN+SOC single point with band energies (11 atoms, 36 k-points, with a search for the band edges over many further k-points): 12 s on 16 vCPUs (AMD EPYC).", "Together these used 11 vCPU-minutes."]}}